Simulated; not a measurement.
{"formula": "RuBr4", "space_group": "P2/m", "property": "Bader charges", "method": {"name": "r²SCAN+rVV10, with Bader's analysis of the density", "program": "our DFT code", "known_error": "In our tests on over 100 crystals, our DFT code's and VASP's mean charges of an element differed by 0.01 e in the median, and by about 0.3 e at most, in perchlorates, where our DFT code's match a calculation with all the electrons."}, "notes": ["A Bader charge is not an oxidation state: in a salt it's usually smaller, and in an alloy it also counts how the atoms share the space.", "Our own script averages the atoms' charges, and gives any maximum of the density on a bond between two like atoms of a non-metal or metalloid to those atoms.", "The remaining notes are on the crystal's structure and ground state.", "Without a U, the gap in r²SCAN+rVV10 of a compound with moments on an open d shell can be several times too narrow.", "r²SCAN+rVV10 can choose the wrong magnetic order, or give one to a crystal that really has none."], "caution": "The crystal's structure or ground state is in some doubt; see the notes after the results.", "values": {"mean_charges_e": {"Ru": 1.05, "Br": -0.26}, "mean_basin_volumes_Å3": {"Ru": 14.2, "Br": 30.4}}, "structure": {"cell": {"a": 5.875, "b": 3.715, "c": 6.222, "beta": 92.31}, "sites": [["Ru", "1a", 0, 0, 0], ["Br", "2m", 0.262, 0, 0.3092], ["Br", "2n", 0.2226, 0.5, 0.8332]], "relaxed_in": "r²SCAN+rVV10", "starting_structure": "a calculated one from the Alexandria database"}, "ground_state": {"method": "r²SCAN+rVV10", "program": "our DFT code", "energy_above_hull_meV_per_atom": 0, "magnetic_order": "antiferromagnetic"}, "notes_on_the_results": {"notes": ["The remaining notes are on the crystal's structure and ground state.", "In its magnetic order, a distortion shifts atoms by up to 0.01 Å, which is averaged out in the structure that is given.", "The ground state leaves out spin–orbit coupling, which is strong on Ru, and can change or remove the moments, and with them the order and any gap."]}, "run_times": {"this_property": ["Our DFT code, r²SCAN+rVV10 single point with Bader charges (20 atoms, 80 k-points, spin-polarised): 23 s on 16 vCPUs (AMD EPYC)."]}}